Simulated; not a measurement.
{"formula": "GdGa2", "space_group": "P6/mmm", "property": "phonon-limited electrical resistivity", "method": {"name": "An attempt at harmonic phonons and their coupling to each spin's electrons by linear response in PBEsol, without spin–orbit coupling", "program": "dft", "known_error": "It leaves out magnons and disorder of the spins, and in our tests it gave 0.24 to 0.79 times the measured resistivities of seven magnets that are ordered at 300 K, and Fe's current a polarisation of 21%, against 77% measured in a film (arXiv:2412.20531), but no crystal in those tests has f electrons among its bands."}, "notes": ["It's in PBEsol since we don't run r²SCAN's linear response on magnets.", "The remaining notes are on the crystal's structure and ground state.", "r²SCAN can choose the wrong magnetic order in a metal."], "caution": "The crystal's structure or ground state is in some doubt; see the notes after the results.", "structure": {"cell": {"a": 4.197, "c": 4.183}, "sites": [["Gd", "1a", 0, 0, 0], ["Ga", "2d", "1/3", "2/3", 0.5]], "relaxed_in": "r²SCAN", "starting_structure": "a measured one from the Crystallography Open Database"}, "values": {"resistivity_300K_microohm_cm": null}, "measured": ["The measured Néel temperature is 23.6 K (quoted by Hamasaki and Deguchi, Proceedings of the 23rd International Conference on Low Temperature Physics, 2003)."], "ground_state": {"method": "r²SCAN", "program": "dft", "energy_above_hull_meV_per_atom": 0, "magnetic_order": "antiferromagnetic"}, "notes_on_the_results": {"notes": ["No value is given. In PBEsol it has an imaginary harmonic phonon, of 0.6i meV at q = (0, 0, 0.33) in the reciprocal axes of the cell that is given, as folded into the magnetic cell's zone, with 1152 k-points. An earlier run, on another mesh of 324 k-points, found the phonons at that same wavevector real. So that mode depends on the meshes, and these runs don't settle whether the crystal is stable. In that phonon, Ga has 100% of the atoms' mean square displacement. That displacement is 100% along c. Of the mean square motion between Ga and its nearest neighbours (Ga), nearly all is across the bonds. The interpolated phonons have a larger imaginary one, of 1.5i meV at q = (0, 0, 0.5) in the reciprocal axes of the cell that is given, as folded into the magnetic cell's zone, which may be a real instability or the interpolation's fault. There were 3 runs, in which the phonons' mesh, the k-points and the Fermi surface's mesh stood for supercells of the following widths. At 11, 33 and 89 Å, some phonons came out imaginary between the calculated wavevectors. At 13, 38 and 101 Å, a calculated phonon was imaginary, at 1.2i meV. At 13, 50 and 101 Å, a calculated phonon was imaginary, at 0.6i meV. For the linear response, the crystal was first relaxed again in PBEsol, where its volume is 3.3% smaller and its cell's proportions change by 3%. The moments within its atoms' spheres are 2% below the ground state's. PBEsol treats the f electrons of Gd as ordinary band electrons, which is wrong where they are nearly localised.", "The remaining notes are on the crystal's structure and ground state.", "Learned potentials relaxed some other structures of this formula and put them higher, and DFT didn't calculate them, so one may still be lower."]}, "run_times": {"this_property": ["PBEsol single point, 2 runs (6 atoms, spin-polarised): 9 s (64 k-points) and 30 s (720 k-points) on 4 vCPUs (Intel Xeon).", "PBEsol relaxation (6 atoms, 294 k-points, spin-polarised, 6 steps): 12 s on 16 vCPUs (Intel Xeon).", "PBEsol DFPT electron–phonon coupling with its ground state and Boltzmann resistivity, stopped early after an imaginary phonon, 3 runs (6 atoms, spin-polarised): from 23 min (324 k-points, 12-point q-mesh) to 80 min (1,152 k-points, 18-point q-mesh) on 60 vCPUs (Intel Xeon), summing to 2.4 h.", "Together these used 147 vCPU-hours."]}}